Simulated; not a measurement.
{"formula": "Hf5ZrRu6", "space_group": "Cmmm", "property": "orbital make-up of the electronic states", "method": {"name": "r²SCAN, with Löwdin's projections of the states", "program": "our DFT code", "known_error": "In our tests on 61 crystals, our DFT code and VASP agreed within 0.05 eV on a centre and 1 point on a share nine times in ten, but another choice of orbitals often changes a share by 10 to 60% of itself, and typically moves a centre by 0.1 eV, or by 0.3 for an early metal's d and 0.7 for a metal's p."}, "notes": ["Our DFT code projects the states on free atoms' orbitals, made orthogonal by Löwdin's method, and our own script averages over energy, so counts and shares are approximate.", "A shell's centre is the mean energy of the middle 80% of its filled states, over all its element's atoms, and its marks are the means around their 10% and 90% points. Its count includes its share of the bonds, so a formally empty shell has one too.", "Energies are from the Fermi level, and states are counted down to −12 eV, or −17 for Hf 5d and Zr 4d. A shell may have gaps between its marks, so its centre is a mean and needn't be a level. Weight in a distant band can pull a mark far out, and the centre too.", "Densities of states are of both spins, and are converged to about 5%, except beside narrow peaks and in dips. Those at the Fermi level are averaged over about 0.1 eV, so beside a steep edge they take in its tail.", "The rest of the states lies in shells that aren't named, such as most elements' outer s, or in no orbital, as between the atoms. Most metals' empty p shells aren't projected on, so their neighbours' counts and shares take in part of that weight.", "These states are calculated without spin–orbit coupling, which would split Hf 5d."], "values": {"filled_shells": {"Hf 5d": {"electrons_per_atom": 2.8, "centre_eV": -3.11, "lower_mark_eV": -4.8, "upper_mark_eV": -1.3}, "Zr 4d": {"electrons_per_atom": 2.9, "centre_eV": -3.09, "lower_mark_eV": -4.8, "upper_mark_eV": -1.2}, "Ru 4d": {"electrons_per_atom": 7.4, "centre_eV": -2.93, "lower_mark_eV": -4.5, "upper_mark_eV": -1.6}}, "states_at_the_fermi_level_per_eV_per_atom": 0.16, "mean_states_per_eV_per_atom_in_ranges_from_the_fermi_level": {"−1.5 to 0 eV": 0.39, "−0.3 to 0 eV": 0.18, "0 to 0.3 eV": 0.22, "0 to 1.5 eV": 0.82}, "shares_at_the_fermi_level_percent": {"Hf 5d": 37, "Ru 4d": 33, "Zr 4d": 9, "the rest": 21}, "states_at_the_fermi_level_per_eV_per_atom_of_its_element": {"Hf 5d": 0.15, "Zr 4d": 0.18, "Ru 4d": 0.11}}, "structure": {"cell": {"a": 4.575, "b": 13.727, "c": 6.468}, "sites": [["Hf", "2a", 0, 0, 0], ["Hf", "4i", 0, 0.3333, 0], ["Hf", "4j", 0, 0.3328, 0.5], ["Zr", "2d", 0, 0, 0.5], ["Ru", "4l", 0, 0.5, 0.2489], ["Ru", "8n", 0, 0.1671, 0.2494]], "relaxed_in": "r²SCAN", "starting_structure": "a calculated one from the Alexandria database"}, "ground_state": {"method": "r²SCAN", "program": "our DFT code", "energy_above_hull_meV_per_atom": 0, "magnetic_order": "none"}, "notes_on_the_results": {"notes": ["Within 1.5 eV of the Fermi level the density of states, per eV and atom and averaged over about 0.1 eV, is highest (1.28) at +1.15 eV. Within 1.5 eV of the Fermi level it is lowest (0.15) at −0.05 eV."]}, "run_times": {"this_property": ["Our DFT code, r²SCAN single point with density of states (12 atoms, 384 k-points, 2,250-point k-mesh for the density of states): 75 s on 16 vCPUs (AMD EPYC)."]}}